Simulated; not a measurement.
{"formula": "Ca2GeO4", "space_group": "Pnma", "property": "lattice thermal conductivity", "of": {"temperature_K": 600}, "method": {"name": "the phonons' Boltzmann equation with three-phonon, four-phonon and isotope scattering, and wave-like tunnelling between branches, on forces from r²SCAN", "program": "The DFT code, phono3py 4.13 and FourPhonon 1.3, with our own scripts for the force constants", "known_error": "In our test of r²SCAN near 300 K on 44 crystals that are bonded in three dimensions, it lay typically 13% above single crystals' measured values and 50% above polycrystals', and one in ten was off by a factor of 2."}, "notes": ["The conductivity is a mean over directions, for the perfect lattice as it is at 0 K, whether or not that survives to this temperature.", "The force constants were fitted to the forces in 50 randomly displaced supercells, with Born charges found by perturbation theory with r²SCAN.", "The strongest bonds set the cubic forces' share, which says little of a loosely held atom.", "The carriers' medians are weighted by the heat that each mode carries, and that of the free path needn't be the product of the other two. These medians follow whichever modes still carry the heat, so more scattering can raise them.", "Branches are counted from the lowest at each wavevector.", "The phonons' mesh has 189 wavevectors, and a listed mode's share of the heat is that of all its equivalent wavevectors together. The modes nearest Γ also stand for the longer waves that the mesh misses, so their shares, and those of the lowest frequencies, depend on the mesh.", "Tunnelling between branches is in the conductivity, and is left out of the shares of the heat and of the medians. Tunnelling isn't calculated again for any figure in grains, with one isotope or without four-phonon scattering.", "The grains' walls are taken to scatter every phonon.", "Wavevectors q are in the reciprocal axes of the conventional cell.", "The remaining notes are on the crystal's structure and ground state.", "The gap in r²SCAN is typically 20 to 30% too narrow, by our tests."], "caution": "The crystal's structure or ground state is in some doubt; see the notes after the results.", "structure": {"cell": {"a": 11.388, "b": 6.777, "c": 5.238}, "sites": [["Ca", "4a", 0, 0, 0], ["Ca", "4c", 0.2204, 0.25, 0.4923], ["Ge", "4c", 0.4039, 0.25, 0.9303], ["O", "4c", 0.0462, 0.25, 0.7125], ["O", "4c", 0.4072, 0.25, 0.2633], ["O", "8d", 0.1637, 0.5438, 0.2837]], "relaxed_in": "r²SCAN", "starting_structure": "a measured one from the Crystallography Open Database"}, "values": {"conductivity_W_per_m_K": 3.6, "conductivity_by_axis_W_per_m_K": {"a": 2.6, "b": 4.0, "c": 4.1}, "isotopically_pure_conductivity_W_per_m_K": 3.6, "conductivity_in_100_nm_grains_W_per_m_K": 2.8, "lattice_thermal_diffusivity_mm2_per_s": 1.3, "isochoric_heat_capacity_MJ_per_m3_K": 2.66, "heat_carriers": {"median_free_path_nm": 21, "median_speed_km_per_s": 3.3, "median_lifetime_ps": 5.2, "percent_of_heat_capacity_that_carries_half_the_heat": 0.68}, "frequency_below_which_heat_is_carried_cm-1": {"50%": 67, "90%": 159}, "percent_of_heat_by_frequency_cm-1": {"0 to 25": 2, "25 to 50": 28, "50 to 75": 28, "75 to 100": 16, "100 to 125": 10, "125 to 150": 5, "150 to 175": 3, "175 to 200": 2, "200 to 225": 1, "225 to 250": 1, "over 250": 5}, "percent_of_heat_by_branch": {"1": 25, "2": 23, "3": 17, "4": 6, "5": 5, "6": 2, "7 to 84": 22}, "modes_that_carry_the_most_heat": [{"branch": 3, "at": "q = (0, 0, 1/9)", "equivalent_wavevectors": 2, "frequency_cm-1": 51, "speed_km_per_s": 7.1, "lifetime_ps": 17, "percent_of_heat": 4.8}, {"branch": 2, "at": "q = (0, 1/7, 1/9)", "equivalent_wavevectors": 4, "frequency_cm-1": 37, "speed_km_per_s": 3.7, "lifetime_ps": 29, "percent_of_heat": 3.9}, {"branch": 1, "at": "q = (1/3, 0, 1/9)", "equivalent_wavevectors": 4, "frequency_cm-1": 41, "speed_km_per_s": 3.3, "lifetime_ps": 26, "percent_of_heat": 3.6}, {"branch": 3, "at": "q = (0, 1/7, 0)", "equivalent_wavevectors": 2, "frequency_cm-1": 45, "speed_km_per_s": 6.2, "lifetime_ps": 16, "percent_of_heat": 3.4}, {"branch": 2, "at": "q = (1/3, 1/7, 1/9)", "equivalent_wavevectors": 8, "frequency_cm-1": 51, "speed_km_per_s": 3.4, "lifetime_ps": 10, "percent_of_heat": 2.6}, {"branch": 1, "at": "q = (1/3, 1/7, 1/9)", "equivalent_wavevectors": 8, "frequency_cm-1": 46, "speed_km_per_s": 3.3, "lifetime_ps": 11, "percent_of_heat": 2.5}, {"branch": 1, "at": "q = (0, 1/7, 0)", "equivalent_wavevectors": 2, "frequency_cm-1": 25, "speed_km_per_s": 3.5, "lifetime_ps": 37, "percent_of_heat": 2.5}, {"branch": 3, "at": "q = (1/3, 0, 0)", "equivalent_wavevectors": 2, "frequency_cm-1": 56, "speed_km_per_s": 5.5, "lifetime_ps": 9.4, "percent_of_heat": 2.5}], "heat_capacity_weighted_anharmonic_linewidth_percent_of_frequency": 3.5, "cubic_forces_at_classical_thermal_displacements_percent_of_harmonic": 23, "four_phonon_percent_of_heat_carrying_phonons_scattering": 7, "tunnelling_percent_of_conductivity": 15}, "ground_state": {"method": "r²SCAN", "program": "dft", "energy_above_hull_meV_per_atom": 0, "magnetic_order": "none"}, "notes_on_the_results": {"notes": ["The conductivity would be 7% higher without four-phonon scattering, and unchanged in the relaxation-time approximation.", "Our own correction for the longest sound waves, which phono3py's mesh samples poorly, gives 14% of the conductivity.", "A separate calculation of its harmonic spectrum, by frozen waves, found no imaginary mode at its own wavevectors.", "The remaining notes are on the crystal's structure and ground state.", "Learned potentials relaxed some other structures of this formula and put them higher, and DFT didn't calculate them, so one may still be lower."]}, "run_times": {"this_property": ["Drawing of randomly displaced supercells: 2 s on 4 vCPUs (AMD EPYC).", "r²SCAN single point, 50 runs: from 10 s (84 atoms, 3 k-points) to 2.8 min (140 atoms, 6 k-points) on 16 vCPUs, summing to 28 min.", "r²SCAN single point, 4 runs (84 atoms, 2 k-points): 19 to 76 s each on 4 vCPUs (AMD EPYC), summing to 2.7 min.", "r²SCAN DFPT permittivity and Born charges with their ground state (28 atoms, 24 k-points, 96-point k-mesh for the field's response in a reduced basis): 3.6 min on 16 vCPUs (Intel Xeon).", "phono3py and FourPhonon, phonon Boltzmann transport with three-phonon scattering and randomly sampled four-phonon processes, after a fit of force constants to given forces (28 atoms, 189 three-phonon q-points): 5.9 min on 16 vCPUs (AMD EPYC).", "Together these used 10 vCPU-hours."]}}